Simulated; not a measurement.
{"formula": "LiH2Cl", "space_group": "Amm2", "property": "electric field gradients and quadrupole couplings", "method": {"name": "r²SCAN+rVV10", "program": "dft", "known_error": "In our tests on 74 crystals, 83 quadrupole couplings of various elements lay typically 10% from the measured ones, and within 25% four times in five, though small ones can be far off."}, "notes": ["The gradients are for atoms at rest. Vzz is the tensor's principal value of largest size. A coupling is the size of eQVzz/h, for the isotope's tabulated quadrupole moment Q (Stone, IAEA, INDC(NDS)-0833, 2021).", "Our tests had no ²H.", "The remaining notes are on the crystal's structure and ground state.", "The gap in r²SCAN+rVV10 is typically 20 to 30% too narrow, by our tests."], "structure": {"cell": {"a": 4.955, "b": 4.033, "c": 6.729}, "sites": [["Li", "2a", 0, 0, 0], ["H", "4e", 0.5, 0.0927, 0.0257], ["Cl", "2a", 0, 0, 0.6605]], "relaxed_in": "r²SCAN+rVV10", "starting_structure": "a calculated one from the Alexandria database"}, "values": {"sites": {"Li": {"Vzz_1e21_V_per_m2": 0.21, "asymmetry": 0.08, "isotope": "7Li", "quadrupole_coupling_size_MHz": 0.206, "highest_NQR_line_MHz": 0.103}, "H": {"Vzz_1e21_V_per_m2": 3.12, "asymmetry": 0.05, "isotope": "2H", "quadrupole_coupling_size_MHz": 0.215, "highest_NQR_line_MHz": 0.164}, "Cl": {"Vzz_1e21_V_per_m2": -3.29, "asymmetry": 0.15, "Vzz_axis": "along a", "isotope": "35Cl", "quadrupole_coupling_size_MHz": 6.5, "highest_NQR_line_MHz": 3.26}}}, "ground_state": {"method": "r²SCAN+rVV10", "program": "dft", "energy_above_hull_meV_per_atom": 74, "magnetic_order": "none"}, "notes_on_the_results": {"notes": ["By Löwdin's projections, Cl's p orbital along the axis of Vzz holds 1.97 electrons, and the two across it 1.92 each on average. These counts move charge from anions to cations, so they compare only between sites with like neighbours, and to about 0.03 electron. In our tests an imbalance of under 0.2 electron followed the gradient poorly.", "The remaining notes are on the crystal's structure and ground state.", "The crystal's relaxation began in space group Pm with 4 atoms in the primitive cell, and ended within 0.03 Å of the higher symmetry of space group Amm2."]}, "run_times": {"this_property": ["r²SCAN+rVV10 single point with electric field gradients (4 atoms, 576 k-points): 14 s on 4 vCPUs (Intel Xeon).", "r²SCAN+rVV10 single point (4 atoms, 576 k-points): 20 s on 4 vCPUs (Intel Xeon).", "Together these used 2.3 vCPU-minutes."]}}